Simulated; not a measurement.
{"formula": "Na2O", "space_group": "Fm-3m", "property": "relaxed structure and ground state", "method": {"name": "vdW-DF-cx", "program": "VASP 6.6.1", "in_general": "The crystal is relaxed with density functional theory in VASP, a plane-wave PAW code, using vdW-DF-cx, a nonlocal van der Waals functional, with spin. DFT starts from a learned potential's guess (PET-MAD or PET-OMat) where that lies near the starting structure, and from the starting structure too where the guess goes far. A few collinear magnetic orders are tried wherever a moment survives, and the relaxation keeps the starting symmetry unless such an order lowers it. All this is at 0 K, for perfectly ordered crystals, without zero-point energy, spin–orbit coupling or a Hubbard U. VASP gives the energies, forces and stresses, and our own optimiser moves the atoms and the cell, with the stress corrected for the finite cutoff."}, "values": {"volume_Å3_per_atom": 14.46, "density_g_per_cm3": 2.37, "formation_energy_eV_per_atom": -1.253, "band_gap_eV": 2.01, "least_direct_gap_eV": 2.01, "magnetic_order": "none"}, "structure": {"cell": {"a": 5.577}, "sites": [["Na", "8c", 0.25, 0.25, 0.25], ["O", "4a", 0, 0, 0]], "relaxed_in": "vdW-DF-cx", "starting_structure": "a measured one from the Crystallography Open Database", "before_relaxation": {"space_group": "Fm-3m", "cell": {"a": 5.55}, "sites": [["Na", "8c", 0.25, 0.25, 0.25], ["O", "4a", 0, 0, 0]]}}, "measured": ["Measured at an unlisted temperature: a = 5.550 Å (Zintl et al., Zeitschrift für Elektrochemie und angewandte physikalische Chemie 40, 588, 1934; COD 1010876). Cells that old were often given in kX units, and so may be 0.2% too short. The relaxed volume is 1.5% larger."], "notes_on_the_results": {"notes": ["Relaxed Na₂O: space group Fm-3m, 3 atoms in the primitive cell, 14.46 Å³ per atom, 2.37 g/cm³", "Neighbours: Na has 4 O at 2.41 Å [NaO₄ tetrahedron]. O has 8 Na at 2.41 Å [ONa₈ cube]. The shortest Na–Na distance is 2.79 Å.", "Formation energy: −1.253 eV per atom, from bcc Na (space group Im-3m) and O₂ molecules.", "Magnetism: no moments survive from a start with parallel spins.", "Band gap (vdW-DF-cx): 2.01 eV, direct, at Γ. The valence bands are as high at a point near k = (0.21, 0.21, 0.03), to within 0.01 eV. Here k is in the reciprocal axes of the conventional cell."]}, "run_times": {"this_calculation": ["VASP, vdW-DF-cx single point, 2 runs (3 atoms): 10 s (5×5×5 k-mesh, spin-polarised, light settings) and 12 s (432 k-points) on 16 vCPUs.", "The learned potential PET-OMat, finite-difference Hessian to precondition DFT's relaxation (3 atoms): 11 s on 4 vCPUs (AMD EPYC).", "VASP, vdW-DF-cx relaxation (3 atoms, 5×5×5 k-mesh, 4 steps): 28 s on 16 vCPUs (Intel Xeon).", "VASP, vdW-DF-cx single point with band energies (3 atoms, 6×6×6 k-mesh, bands at 78 k-points): 19 s on 16 vCPUs (Intel Xeon).", "Together these used 19 vCPU-minutes."]}}